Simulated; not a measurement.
{"formula": "BiPdS", "space_group": "P2_13", "property": "orbital make-up of the electronic states", "method": {"name": "r²SCAN, with Löwdin's projections of the states", "program": "our DFT code", "known_error": "In our tests on 61 crystals, our DFT code and VASP agreed within 0.05 eV on a centre and 1 point on a share nine times in ten, but another choice of orbitals often changes a share by 10 to 60% of itself, and typically moves a centre by 0.1 eV, or by 0.3 for an early metal's d and 0.7 for a metal's p."}, "notes": ["Our DFT code projects the states on free atoms' orbitals, made orthogonal by Löwdin's method, and our own script averages over energy, so counts and shares are approximate.", "A shell's centre is the mean energy of the middle 80% of its filled states, over all its element's atoms, and its marks are the means around their 10% and 90% points. Its count includes its share of the bonds, so a formally empty shell has one too.", "Energies are from the Fermi level, and states are counted down to −12 eV, or −17 for Bi 6s, Bi 6p and S 3p. A shell may have gaps between its marks, so its centre is a mean and needn't be a level. Weight in a distant band can pull a mark far out, and the centre too.", "Densities of states are of both spins, and are converged to about 5%, except beside narrow peaks and in dips. Those at the Fermi level are averaged over about 0.1 eV, so beside a steep edge they take in its tail.", "The rest of the states lies in shells that aren't named, such as most elements' outer s, or in no orbital, as between the atoms. Most metals' empty p shells aren't projected on, so their neighbours' counts and shares take in part of that weight.", "These states are calculated without spin–orbit coupling, which would split Bi 6p."], "structure": {"cell": {"a": 6.347}, "sites": [["Bi", "4a", 0.1234, 0.1234, 0.1234], ["Pd", "4a", 0.7679, 0.7679, 0.7679], ["S", "4a", 0.3631, 0.3631, 0.3631]], "relaxed_in": "r²SCAN", "starting_structure": "a calculated one, made by putting other elements into a structure from the Materials Project or the Crystallography Open Database and relaxing it with the learned potential PET-OMat"}, "values": {"filled_shells": {"Bi 6s": {"electrons_per_atom": 1.8, "centre_eV": -10.96, "lower_mark_eV": -13.1, "upper_mark_eV": -5.7}, "Bi 6p": {"electrons_per_atom": 2.7, "centre_eV": -3.51, "lower_mark_eV": null, "upper_mark_eV": -1.1}, "Pd 4d": {"electrons_per_atom": 9.1, "centre_eV": -3.22, "lower_mark_eV": -5.0, "upper_mark_eV": -1.7}, "S 3p": {"electrons_per_atom": 4.6, "centre_eV": -3.65, "lower_mark_eV": -5.6, "upper_mark_eV": -1.0}}, "states_at_the_fermi_level_per_eV_per_atom": 0.34, "mean_states_per_eV_per_atom_in_ranges_from_the_fermi_level": {"−1.5 to 0 eV": 0.45, "−0.3 to 0 eV": 0.64, "0 to 0.3 eV": 0.17, "0 to 1.5 eV": 0.26}, "shares_at_the_fermi_level_percent": {"Pd 4d": 37, "S 3p": 35, "Bi 6p": 16, "Bi 6s": 6, "the rest": 5}, "states_at_the_fermi_level_per_eV_per_atom_of_its_element": {"Bi 6s": 0.062, "Bi 6p": 0.16, "Pd 4d": 0.38, "S 3p": 0.36}}, "ground_state": {"method": "r²SCAN", "program": "our DFT code", "energy_above_hull_meV_per_atom": 0, "magnetic_order": "none"}, "notes_on_the_results": {"notes": ["Part of Bi 6p lies far down, among the s bands, which pull its lower mark down to −7.4 eV, so that isn't given as a value.", "Within 1.5 eV of the Fermi level the density of states, per eV and atom and averaged over about 0.1 eV, is highest (0.87) at the lower end of that range. Within 1.5 eV of the Fermi level it is lowest (0.077) at −0.75 eV."]}, "run_times": {"this_property": ["Our DFT code, r²SCAN single point with density of states (12 atoms, 6×6×6 k-mesh, 11×11×11 k-mesh for the density of states): 24 s on 16 vCPUs (AMD EPYC)."]}}